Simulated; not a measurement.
{"formula": "CaRhZn", "space_group": "Pnma", "property": "Bader charges", "method": {"name": "r²SCAN, with Bader's analysis of the density", "program": "our DFT code", "known_error": "In our tests on over 100 crystals, our DFT code's and VASP's mean charges of an element differed by 0.01 e in the median, and by about 0.3 e at most, in perchlorates, where our DFT code's match a calculation with all the electrons."}, "notes": ["A Bader charge is not an oxidation state: in a salt it's usually smaller, and in an alloy it also counts how the atoms share the space.", "Our own script averages the atoms' charges, and gives any maximum of the density on a bond between two like atoms of a non-metal or metalloid to those atoms.", "Electrons between the atoms, as in an electride, count as an atom's unless the density has a maximum there."], "structure": {"cell": {"a": 7.139, "b": 4.37, "c": 7.326}, "sites": [["Ca", "4c", 0.0079, 0.25, 0.1922], ["Rh", "4c", 0.3158, 0.25, 0.9114], ["Zn", "4c", 0.1784, 0.25, 0.5889]], "relaxed_in": "r²SCAN", "starting_structure": "a calculated one from the Open Quantum Materials Database"}, "values": {"mean_charges_e": {"Ca": 1.35, "Rh": -1.22, "Zn": -0.12}, "mean_basin_volumes_Å3": {"Ca": 13.6, "Rh": 26.2, "Zn": 17.4}}, "ground_state": {"method": "r²SCAN", "program": "our DFT code", "energy_above_hull_meV_per_atom": 34, "magnetic_order": "none"}, "notes_on_the_results": {"notes": ["The remaining notes are on the crystal's structure and ground state.", "The crystal lies 34 meV per atom above another structure of this formula, one from Alexandria in space group Imma."]}, "run_times": {"this_property": ["Our DFT code, r²SCAN single point with Bader charges (12 atoms, 400 k-points): 22 s on 16 vCPUs (Intel Xeon)."]}}